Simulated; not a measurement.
{"formula": "BiIn2TaO8", "space_group": "Cmmm", "property": "relaxed structure and formation energy", "method": {"name": "r²SCAN", "program": "dft", "known_error": "On oxides and halides in our tests, it missed measured formation enthalpies by 0.07 eV per atom and volumes by 1% on average. Its competing phases and elements may have used any of our builds. Put on one zero, their energies agreed within 0.13 meV per atom in nine of ten, but about one magnetic run in fifty ended in another state."}, "notes": ["A learned potential took the relaxation's first steps, and DFT finished it. No distortion of lower symmetry was looked for, except any that an order of spins or orbitals brings, so the crystal may be unstable against one.", "The values with spin–orbit coupling rest on a further run, with no atom moved. All the others leave it out. In our tests on four compounds of Pb, formation energies lay 0.12 eV per atom below measured enthalpies on average without the coupling, and 0.03 below with it.", "The hull is built from a list of measured and predicted phases of these elements, in the same method. Most of those were relaxed by a learned potential and then loosely by DFT, which in a few left the potential's cell as it was.", "In our tests the cohesive energies of 22 transition metals missed by 0.4 eV per atom on average, and a compound carries its elements' errors in proportion.", "Without spin–orbit coupling, which lowers free atoms of Tl, Pb, Bi and Po, the cohesive energy is too high.", "A label such as O1 counts that element's sites, in the structure's order.", "Our list of phases has no other structure of this formula, so none was compared.", "The gap of an oxide of Zn, Cd, In or tetravalent Sn in r²SCAN is often half the real one."], "caution": "Some of these results are doubtful; see the notes after them.", "structure": {"cell": {"a": 6.755, "b": 6.977, "c": 6.535}, "sites": [["Bi", "2a", 0, 0, 0], ["In", "4l", 0, 0.5, 0.2572], ["Ta", "2d", 0, 0, 0.5], ["O", "4g", 0.3023, 0, 0], ["O", "4h", 0.2902, 0, 0.5], ["O", "8n", 0, 0.1867, 0.2633]], "relaxed_in": "r²SCAN", "before_relaxation": {"source": "a calculated one from the Alexandria database", "space_group": "Cmmm", "cell": {"a": 6.852, "b": 7.091, "c": 6.616}, "sites": [["Bi", "2a", 0, 0, 0], ["In", "4l", 0, 0.5, 0.2582], ["Ta", "2d", 0, 0, 0.5], ["O", "4g", 0.3053, 0, 0], ["O", "4h", 0.2899, 0, 0.5], ["O", "8n", 0, 0.1863, 0.266]]}}, "values": {"formation_energy_eV_per_atom": -1.918, "energy_above_hull_meV_per_atom": 69, "cohesive_energy_eV_per_atom": 5.06, "band_gap_eV": 0.66, "gap_is_direct": true, "least_direct_gap_eV": 0.66, "density_g_per_cm3": 8.06, "volume_Å3_per_atom": 12.83, "magnetic_order": "none", "formation_energy_with_spin_orbit_eV_per_atom": -1.876, "band_gap_with_spin_orbit_eV": 0.7, "least_direct_gap_with_spin_orbit_eV": 0.7, "dimensions_of_bonding": 3, "is_polar": false, "nearest_neighbours_Å": {"Ta–O": 1.96, "Bi–O": 2.04, "In–O": 2.13}, "neighbours": {"Bi": "6 O (2 at 2.04 and 4 at 2.16 Å) [BiO₆ octahedron, angles 74 to 106°]", "In": "6 O (2 at 2.13, 2 at 2.15 and 2 at 2.19 Å) [InO₆ octahedron, angles 77 to 100°]", "Ta": "6 O (2 at 1.96 and 4 at 2.02 Å) [TaO₆ octahedron, angles 80 to 100°]", "O1": "1 Bi at 2.04 Å and 2 In at 2.15 Å", "O2": "1 Ta at 1.96 Å and 2 In at 2.13 Å", "O3": "1 Ta at 2.02 Å, 1 Bi at 2.16 Å and 1 In at 2.19 Å"}, "shortest_distances_of_other_pairs_Å": {"In–In": 3.17, "Bi–Ta": 3.27, "In–Ta": 3.73, "Bi–In": 3.77}, "lowest_mixture_of_other_formulas": [{"formula": "BiTaO4", "space_group": "Pnna", "share_of_atoms": 0.5, "formation_energy_eV_per_atom": -2.427, "structure_is_from": "the Materials Project"}, {"formula": "In2O3", "space_group": "Ia-3", "share_of_atoms": 0.417, "formation_energy_eV_per_atom": -1.851, "structure_is_from": "the Materials Project"}, {"formula": "O2", "space_group": "C2/m", "share_of_atoms": 0.083, "formation_energy_eV_per_atom": -0.028, "structure_is_from": "the Materials Project"}], "energy_above_that_mixture_meV_per_atom": 69}, "notes_on_the_results": {"notes": ["With a gap as narrow as this crystal's, r²SCAN can put the wrong valley lowest, as it does in Ge.", "Through its 6 O, Bi shares edges with 2 Ta, and corners with 8 In. Through its 6 O, In shares edges with 2 In, and corners with 4 Bi and 4 Ta. Through its 6 O, Ta shares edges with 2 Bi, and corners with 8 In.", "The formation energy is relative to rhombohedral Bi, tetragonal In, bcc Ta and O₂ molecules.", "No moments survive from a start with parallel spins.", "The band gap is direct, at Γ.", "Spin–orbit coupling changes the gap by at most a third, and on average narrows the direct gaps by under a third of the least one, so the bands are taken not to be inverted by it."]}, "run_times": {"relaxation_and_ground_state": ["The learned potential PET-MAD, first guess at the structure, which DFT may not use (12 atoms): 12 s on 4 vCPUs (AMD EPYC).", "r²SCAN single point, 3 runs (12 atoms): from 11 s (72 k-points) to 13 s (256 k-points) on 4 vCPUs (AMD EPYC), summing to 36 s.", "r²SCAN relaxation (12 atoms, 108 k-points, 5 steps): 13 s on 4 vCPUs (AMD EPYC).", "r²SCAN single point with band energies (12 atoms, 150 k-points, bands at 145 k-points): 9 s on 16 vCPUs (AMD EPYC).", "r²SCAN single point with band energies (12 atoms, 150 k-points, bands at 4 k-points): 11 s on 4 vCPUs (AMD EPYC).", "r²SCAN+SOC single point with band energies, 2 runs (12 atoms, 72 k-points): 8 s (bands at 11 k-points) and 9 s (with a search for the band edges over many further k-points) on 16 vCPUs (AMD EPYC).", "Together these used 12 vCPU-minutes."]}}